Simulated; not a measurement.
{"material": "amorphous SiO₂/largely crystalline HfO₂ with an oxide layer of 75% Sr and 25% Te", "family": "dipole layers between amorphous silica and largely crystalline hafnia", "design": {"dopant": "Te", "codopant": "Sr", "share": 75}, "added_cations_1e14_per_cm2": {"Sr": 5.44, "Te": 1.81}, "method": "Learned potentials made this structure. NEP89 quenched the two films, and PET-MAD relaxed them, and then, with every mass set to 25 u, melted the middle of the stack at 5000 K, held it at 3200 K for 4.5 ps, cooled it to 1400 K in 9 ps and then to 100 K, and relaxed it. r²SCAN at 500 eV (PAW, Γ point, dipole correction) then relaxed it for up to 12 steps, towards 0.12 eV/Å. Atoms tagged 0 stayed where the potentials put them, and those tagged 2 moved as one body. The undoped stacks' and crystalline oxides' values were calculated beforehand in the DFT code, with the same PAW files. A threshold shift is the vacuum step of a blank, which is the same stack with a layer of HfO₂, less this stack's.", "check_against_measurements": "This method missed its check: for six elements, differences between mean shifts were 0.32 V off, where 0.25 was allowed and predicting no change gives 0.44. That supports a large change's direction, and not its size. The other quantities are unchecked. Measured with Sr alone, in other stacks: the most negative of five caps of unknown dose (Kirsch et al., Applied Physics Letters, 2008), whose shifts were 0.25 to 0.6 V in size (Sivasubramani et al., VLSI Symposium 2007). No measured shift was compared for Te.", "limits": "There is no silicon channel, gate metal or fixed charge, and the layer was put at the interface by hand. The potentials have no explicit long-range electrostatics. PET-MAD's energies favour large dipoles more than r²SCAN's do, so it probably exaggerates differences between layers. The slab's free faces can set its gap. The melt's height is fixed by an assumed volume for each oxide, which the added thickness mostly repeats.", "note": "This is one small glass. Its step scatters from glass to glass by 0.6 to 1.2 V, depending on the layer, so only the mean of many is a prediction. A state's shares are as the DFT code divides it among the atoms, and another division would give other shares.", "zero_of_the_shifts": "The blank only adds HfO₂ to HfO₂, which should shift nothing, yet its vacuum step lies 0.26 ± 0.05 V from that of the stack with no layer, for an unknown cause. So the zero of these shifts is unsure by about that much, and those from the blank were mostly more negative than the measured ones.", "threshold_shift_of_all_cells_V": {"mean": -1.175, "standard_error": 0.09, "cells": 128, "mean_from_the_stack_with_no_layer": -0.911}, "r2SCAN": {"vacuum_step_hafnia_less_silica_eV": 0.95, "slab_gap_eV": 2.717, "highest_filled_state_shares": {"Si": 0.0, "O": 0.96, "Hf": 0.04, "Sr": 0.0, "Te": 0.0}, "lowest_empty_state_shares": {"Si": 0.04, "O": 0.45, "Hf": 0.01, "Sr": 0.03, "Te": 0.47}, "threshold_shift_V": -2.734, "largest_force_left_eV_per_angstrom": 0.069, "dopants": {"Sr": {"effective_coordination_number": 4.84, "oxygen_bond_angstrom": 2.497, "share_of_its_oxygens_on_Si": 0.68, "share_of_its_oxygens_on_Hf": 0.4}, "Te": {"effective_coordination_number": 3.44, "oxygen_bond_angstrom": 1.913, "share_of_its_oxygens_on_Si": 0.14, "share_of_its_oxygens_on_Hf": 0.71}}, "Si_O_Si_bridges": 43, "oxygens_on_one_Si": 11, "O_O_bonds": 0}, "structure_from_the_learned_potentials": {"cell_angstrom": [10.5, 10.5, 30.0], "elements": "Si Si Si O O Si O Si O O O O O Si O Si O Si O O O Si O O Si O O O O O Si Si Si O Si Si O Si O O O O Si O Si O O O O O Si Si O O O Si Si O O O Si O O Si O O O O O O O O O O Hf O Hf Hf Hf O O Hf O O O O O O Hf Hf O Hf Hf O O Hf Hf O O Hf Hf Hf O O O Hf O Hf O Hf Hf O O O O O Hf O O Hf O O O O O O O O O O Hf O O O O O Hf O O Hf O O O Hf Sr O Te O Sr O O O O O O Sr Sr O Sr O Sr Te", "tags": "011111111000010101011101111100100011001111100111110000000001000010010111211122221121122112212122121221212111221211121122111121211211222121222221111111111111111111", "positions_angstrom": [[6.223, 4.49, 6.835], [6.065, 3.765, 9.894], [8.255, 2.609, 11.233], [4.514, 2.878, 12.405], [0.588, 0.596, 12.426], [1.465, 5.331, 11.084], [0.907, 5.093, 9.574], [9.69, 6.244, 16.984], [0.319, 5.609, 12.115], [4.187, 0.811, 6.184], [7.568, 8.087, 6.286], [6.368, 3.982, 8.362], [7.666, 4.291, 6.087], [5.348, 5.63, 14.226], [9.73, 7.758, 7.767], [5.358, 1.552, 11.804], [4.166, 2.169, 8.378], [5.7, 10.019, 14.143], [9.373, 4.705, 8.021], [6.962, 1.878, 12.219], [2.136, 7.98, 15.428], [3.534, 8.068, 14.742], [4.89, 8.663, 6.639], [0.396, 5.276, 16.494], [7.326, 7.493, 12.865], [4.798, 4.676, 10.375], [6.892, 7.131, 11.266], [6.625, 9.645, 10.741], [3.679, 10.112, 8.478], [10.27, 10.38, 7.494], [7.426, 0.07, 9.627], [9.988, 9.17, 8.508], [6.169, 7.696, 7.095], [6.127, 0.39, 8.659], [6.11, 8.18, 10.289], [4.027, 4.208, 11.723], [9.416, 6.224, 5.737], [9.2, 7.764, 6.232], [9.636, 3.401, 10.333], [2.44, 4.109, 11.539], [4.535, 6.783, 15.006], [2.46, 6.634, 10.994], [3.726, 7.094, 11.852], [8.571, 9.499, 9.185], [10.389, 3.931, 9.034], [4.445, 9.372, 15.005], [8.241, 1.359, 10.139], [7.372, 4.044, 10.835], [4.568, 7.948, 10.777], [6.421, 8.708, 13.416], [9.216, 4.729, 6.391], [3.746, 9.859, 6.858], [6.428, 7.874, 8.718], [5.076, 3.48, 6.229], [2.205, 9.547, 6.317], [0.645, 10.102, 6.161], [0.906, 2.618, 6.492], [0.977, 9.071, 9.128], [0.717, 1.18, 5.689], [5.689, 2.252, 10.235], [3.995, 2.358, 6.758], [5.842, 6.102, 6.796], [2.51, 2.918, 6.366], [4.596, 0.791, 9.14], [4.221, 0.63, 10.746], [0.59, 2.769, 8.112], [10.373, 3.712, 5.815], [3.242, 8.035, 13.057], [10.183, 8.895, 5.466], [6.784, 6.206, 13.729], [5.042, 0.495, 13.052], [4.348, 5.674, 12.624], [9.755, 4.627, 22.712], [8.187, 5.678, 17.086], [7.728, 4.179, 18.435], [3.002, 3.587, 18.047], [1.006, 0.492, 23.005], [6.255, 8.4, 24.102], [2.751, 3.154, 24.104], [6.255, 9.874, 22.712], [7.851, 3.18, 20.318], [9.86, 2.447, 20.445], [6.255, 1.902, 22.519], [0.982, 0.918, 20.944], [9.71, 4.084, 19.053], [4.503, 1.857, 24.477], [1.005, 1.862, 24.477], [4.43, 0.637, 20.846], [6.144, 2.089, 20.361], [9.755, 3.156, 24.104], [2.756, 9.877, 22.718], [9.926, 7.157, 20.449], [6.252, 3.152, 24.104], [8.762, 10.053, 17.306], [1.005, 7.11, 24.478], [9.758, 8.404, 24.106], [4.627, 9.755, 19.267], [2.755, 1.904, 22.519], [3.172, 8.586, 18.65], [4.505, 0.49, 23.004], [4.503, 5.738, 22.997], [7.971, 10.171, 19.206], [6.258, 7.15, 22.515], [4.534, 5.936, 20.841], [8.001, 1.857, 24.475], [9.684, 1.344, 16.971], [4.334, 3.209, 20.596], [2.662, 1.901, 20.46], [8.006, 7.107, 24.471], [1.004, 5.743, 23.001], [6.408, 7.192, 20.3], [1.001, 4.304, 24.53], [1.133, 0.471, 16.664], [6.307, 8.667, 18.675], [6.716, 0.13, 15.173], [4.503, 4.298, 24.525], [1.111, 4.631, 18.476], [1.273, 3.303, 20.108], [9.761, 1.906, 22.52], [2.756, 8.402, 24.104], [2.736, 5.892, 18.89], [9.579, 1.136, 19.009], [10.296, 6.618, 18.476], [4.652, 8.418, 20.708], [8.003, 4.3, 24.526], [6.179, 5.778, 18.859], [9.757, 9.877, 22.717], [8.052, 6.046, 20.871], [3.061, 0.941, 18.611], [6.254, 4.624, 22.712], [2.738, 7.367, 20.325], [0.8, 2.784, 17.334], [4.506, 7.105, 24.471], [2.754, 7.154, 22.517], [9.766, 7.156, 22.518], [0.972, 8.404, 20.183], [8.004, 5.739, 22.999], [8.328, 8.457, 20.144], [2.752, 4.626, 22.715], [8.005, 0.488, 23.004], [4.507, 9.547, 24.529], [8.004, 9.549, 24.53], [1.007, 9.552, 24.534], [4.458, 4.664, 19.213], [9.004, 6.109, 10.611], [9.628, 1.44, 14.854], [0.225, 2.067, 13.465], [7.879, 0.714, 20.933], [0.338, 6.894, 14.199], [6.215, 0.659, 18.916], [5.9, 3.282, 18.612], [5.406, 4.185, 14.749], [1.021, 5.926, 20.893], [8.89, 7.541, 12.82], [9.608, 7.582, 16.087], [7.296, 8.366, 16.365], [1.051, 8.772, 17.576], [8.238, 2.761, 17.02], [2.098, 9.884, 10.907], [9.122, 2.787, 12.658], [7.157, 2.478, 14.765], [2.478, 1.882, 17.018]]}, "structure_after_r2SCAN": {"cell_angstrom": [10.5, 10.5, 30.0], "elements": "Si Si Si O O Si O Si O O O O O Si O Si O Si O O O Si O O Si O O O O O Si Si Si O Si Si O Si O O O O Si O Si O O O O O Si Si O O O Si Si O O O Si O O Si O O O O O O O O O O Hf O Hf Hf Hf O O Hf O O O O O O Hf Hf O Hf Hf O O Hf Hf O O Hf Hf Hf O O O Hf O Hf O Hf Hf O O O O O Hf O O Hf O O O O O O O O O O Hf O O O O O Hf O O Hf O O O Hf Sr O Te O Sr O O O O O O Sr Sr O Sr O Sr Te", "tags": "011111111000010101011101111100100011001111100111110000000001000010010111211122221121122112212122121221212111221211121122111121211211222121222221111111111111111111", "positions_angstrom": [[6.223, 4.49, 6.835], [6.06, 3.751, 9.894], [8.235, 2.598, 11.256], [4.503, 2.883, 12.392], [0.495, 0.64, 12.475], [1.475, 5.335, 11.07], [0.893, 5.097, 9.568], [9.677, 6.494, 16.993], [0.356, 5.617, 12.129], [4.187, 0.811, 6.184], [7.568, 8.087, 6.286], [6.368, 3.982, 8.362], [7.666, 4.291, 6.087], [5.251, 5.635, 14.235], [9.73, 7.758, 7.767], [5.348, 1.555, 11.809], [4.166, 2.169, 8.378], [5.677, 10.02, 14.129], [9.373, 4.705, 8.021], [6.951, 1.88, 12.231], [2.065, 8.1, 15.37], [3.469, 8.11, 14.702], [4.89, 8.663, 6.639], [0.346, 5.499, 16.464], [7.282, 7.468, 12.891], [4.799, 4.668, 10.363], [6.875, 7.125, 11.273], [6.625, 9.64, 10.74], [3.679, 10.112, 8.478], [10.27, 10.38, 7.494], [7.425, 0.065, 9.635], [9.988, 9.17, 8.508], [6.169, 7.696, 7.095], [6.127, 0.39, 8.659], [6.11, 8.174, 10.293], [4.015, 4.212, 11.71], [9.416, 6.224, 5.737], [9.2, 7.764, 6.232], [9.623, 3.39, 10.313], [2.434, 4.091, 11.494], [4.404, 6.782, 14.972], [2.471, 6.623, 10.939], [3.706, 7.107, 11.822], [8.571, 9.499, 9.185], [10.389, 3.931, 9.034], [4.42, 9.377, 14.97], [8.241, 1.344, 10.163], [7.358, 4.027, 10.839], [4.568, 7.946, 10.754], [6.41, 8.715, 13.406], [9.216, 4.729, 6.391], [3.746, 9.859, 6.858], [6.428, 7.874, 8.718], [5.076, 3.48, 6.229], [2.205, 9.547, 6.317], [0.645, 10.102, 6.161], [0.906, 2.618, 6.492], [0.977, 9.071, 9.128], [0.717, 1.18, 5.689], [5.688, 2.236, 10.227], [3.995, 2.358, 6.758], [5.842, 6.102, 6.796], [2.51, 2.918, 6.366], [4.596, 0.791, 9.14], [4.201, 0.637, 10.737], [0.59, 2.769, 8.112], [10.373, 3.712, 5.815], [3.218, 8.064, 13.008], [10.183, 8.895, 5.466], [6.683, 6.189, 13.719], [5.021, 0.478, 13.021], [4.299, 5.678, 12.601], [9.732, 4.908, 22.713], [8.164, 5.963, 17.107], [7.708, 4.455, 18.468], [2.998, 3.913, 17.969], [0.983, 0.773, 23.006], [6.232, 8.682, 24.103], [2.728, 3.435, 24.106], [6.232, 10.155, 22.714], [7.835, 3.443, 20.319], [9.865, 2.734, 20.468], [6.231, 2.183, 22.521], [0.956, 1.213, 20.934], [9.697, 4.369, 19.075], [4.48, 2.138, 24.478], [0.982, 2.143, 24.478], [4.411, 0.92, 20.835], [6.121, 2.357, 20.36], [9.732, 3.437, 24.106], [2.733, 10.158, 22.72], [9.901, 7.421, 20.456], [6.229, 3.434, 24.105], [8.78, 10.313, 17.329], [0.982, 7.391, 24.479], [9.735, 8.686, 24.107], [4.618, 10.021, 19.275], [2.732, 2.186, 22.52], [3.153, 8.887, 18.641], [4.481, 0.771, 23.005], [4.479, 6.02, 22.999], [7.961, 10.447, 19.23], [6.235, 7.432, 22.516], [4.525, 6.217, 20.825], [7.978, 2.139, 24.477], [9.698, 1.61, 17.034], [4.304, 3.488, 20.565], [2.652, 2.166, 20.478], [7.983, 7.388, 24.472], [0.981, 6.025, 23.003], [6.377, 7.453, 20.315], [0.978, 4.585, 24.532], [1.135, 0.767, 16.621], [6.293, 8.928, 18.709], [6.66, 0.161, 15.17], [4.48, 4.58, 24.527], [1.103, 4.918, 18.512], [1.287, 3.581, 20.093], [9.738, 2.188, 22.522], [2.732, 8.684, 24.105], [2.721, 6.189, 18.888], [9.557, 1.416, 19.037], [10.307, 6.872, 18.464], [4.616, 8.704, 20.719], [7.98, 4.581, 24.528], [6.161, 6.055, 18.846], [9.734, 10.158, 22.719], [8.026, 6.31, 20.852], [3.045, 1.257, 18.584], [6.231, 4.905, 22.713], [2.708, 7.654, 20.331], [0.795, 3.049, 17.379], [4.483, 7.386, 24.472], [2.73, 7.435, 22.519], [9.742, 7.437, 22.52], [0.943, 8.673, 20.162], [7.98, 6.02, 23.001], [8.328, 8.723, 20.132], [2.728, 4.908, 22.717], [7.981, 0.77, 23.006], [4.484, 9.828, 24.53], [7.98, 9.83, 24.531], [0.984, 9.834, 24.536], [4.442, 4.947, 19.2], [8.986, 6.033, 10.728], [9.504, 1.548, 14.872], [0.153, 2.102, 13.522], [7.843, 0.98, 20.932], [0.301, 6.87, 14.272], [6.21, 0.935, 18.897], [5.89, 3.551, 18.607], [5.273, 4.193, 14.761], [1.002, 6.196, 20.876], [8.847, 7.454, 12.844], [9.613, 7.824, 16.078], [7.326, 8.56, 16.483], [1.042, 9.032, 17.545], [8.242, 3.022, 17.021], [2.026, 9.956, 10.973], [9.123, 2.86, 12.642], [7.052, 2.518, 14.906], [2.478, 2.193, 17.008]]}, "run_times": ["melt and quench of 2 cells with the learned potential PET-MAD, 64 runs (162 atoms): 2,706 to 5,179 s each on 4 vCPUs (AMD EPYC, Intel Xeon).", "r²SCAN relaxation, 128 runs (162 atoms): 121 to 1,333 s each on 16 vCPUs (AMD EPYC, Intel Xeon).", "HSE06 single point, 4 runs (162 atoms): 609 to 1,243 s each on 16 vCPUs (AMD EPYC, Intel Xeon)."]}